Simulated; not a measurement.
{"formula": "W2C", "space_group": "Pbcn", "property": "surface energy and work function", "of": {"face": "(0 0 1)", "terminations": ["half a plane of W, with W at 0.84 Å beneath it as cut", "half a plane of W, with C at 0.88 Å beneath it as cut"]}, "method": {"name": "r²SCAN on a slab", "program": "dft", "known_error": "In our r²SCAN tests, work functions were 0.2 eV too low on average and up to 0.7 (37 faces of 16 crystals), and five elements' mean surface energies within 21% of measurement; compounds' are untested."}, "notes": ["The surface stress is rough: in our test on one face of a metal, it went from 0.8 to 1.9 N/m with the mesh and the thickness.", "The cut leaves half of one plane on each side, and a face that ends in a whole plane can have very different values.", "The cut breaks 48.8 W–W (2.88 to 3.02 Å) and 17.4 W–C (2.10 to 2.12 Å) bonds per nm², for the two new faces together.", "The slab's two sides differ, so its energy and stress are their means, and any pair of numbers is in the order of the terminations.", "The slab is bare and stoichiometric. A learned potential (PET-OMat) chose its cut and starting positions, from which r²SCAN relaxed it, with its middle held. A reconstruction may have been missed, and no other thickness was tried.", "The values leave out spin–orbit coupling."], "structure": {"cell": {"a": 4.717, "b": 6.081, "c": 5.205}, "sites": [["W", "8d", 0.2443, 0.1236, 0.081], ["C", "4c", 0, 0.379, 0.25]], "relaxed_in": "r²SCAN", "starting_structure": "a calculated one from the Materials Project", "slab": {"atoms": 48, "thickness_A": 10.4, "surface_cell": {"a": 6.08, "b": 9.43, "gamma": 90.0}}}, "values": {"mean_surface_energy_J_per_m2": 3.38, "work_function_eV": [4.55, 4.48], "mean_tensile_surface_stress_averaged_over_directions_N_per_m": 2.1, "outer_atoms_move_out_from_slab_middle_A": [{"W": -0.18}, {"W": -0.31}]}, "measured": ["Measured on W2C (phase not stated): work function 4.58 eV (thermionic emission).", "Measured on W2C (phase not stated): work function 3.85 eV (polycrystal, carburised W wire, phase presumed W2C, Richardson constant A = 0.35 A/cm2/K2, thermionic emission).", "Measured on W2C (phase not stated): work function 4.58 eV (Richardson value, A = 190 A/cm2K2, thermionic emission).", "Measured on W2C (phase not stated): work function 4.58 eV (Richardson constant 190 A/cm2K2)."], "ground_state": {"method": "r²SCAN", "program": "dft", "energy_above_hull_meV_per_atom": 110, "magnetic_order": "none"}, "notes_on_the_results": {"notes": ["Another cut of this face gives 3.37 J/m², as the mean of its two sides.", "Another cut of this face gives 3.34 J/m²."]}, "run_times": {"this_property": ["The learned potential PET-OMat, screening and relaxations of candidate slabs, 3 runs (at most 112 atoms): from 42 s (1 face) to 3.3 min (14 faces) on 16 vCPUs, summing to 4.8 min.", "r²SCAN relaxation in a fixed cell, 6 runs (cell with vacuum): from 56 s (24 atoms, 56 k-points, 5 steps) to 12 min (48 atoms, 30 k-points, 7 steps) on 16 vCPUs (AMD EPYC), summing to 33 min.", "r²SCAN single point, 11 runs: from 10 s (12 atoms, 1,452 k-points) to 1.8 min (48 atoms, 54 k-points, cell with vacuum) on 16 vCPUs, summing to 8.1 min.", "Together these used 12 vCPU-hours.", "These runs were for 6 cuts of its faces together."]}}